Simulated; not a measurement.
{"conductor": "Al (fcc)", "boundary": "Σ51 (117)[1-10] symmetric tilt boundary", "disorientation_deg": 22.8, "series": ["The resistance of grain boundaries in Al (fcc): symmetric tilt about [1-10]", "The resistance of the Σ51 (117)[1-10] symmetric tilt boundary in cubic conductors"], "method": "Landauer transmission at zero bias between two semi-infinite perfect crystals, from plane-wave PAW DFT in our DFT code, in r²SCAN, PBEsol and LAK (the meta-GGA of Lebeda, Aschebrock and Kümmel), all on one structure. The junction's potential comes from a slab of 89 atoms, with about 15 Å or more of each crystal, k-points that span 38 Å or more, a Gaussian smearing of 0.1 eV and no search for lower electronic states. Each crystal's potential comes from a bulk run of its own. The plane waves fade out smoothly around 300 eV in r²SCAN, 300 eV in PBEsol and 570 eV in LAK. The conductance per area, G, is averaged over the electrons' energies at 300 K, with the atoms at rest, and is summed over 805 inequivalent k-points in r²SCAN, which the program refined. With G₁ and G₂ the perfect crystals' ballistic conductances, the specific resistance is 1/G − (1/G₁ + 1/G₂)/2, a formula that takes the arriving electrons' directions to be randomised. 1 fΩ m² is 10⁻¹⁵ Ω m². In r²SCAN, PBEsol and LAK we left out the program's second self-consistent run, at 300 K and on refined k-points.", "structure_found_by": "The clean boundary is flat, ordered and at 0 K. 1,782 trials on interatomic potentials, ranked by the learned potential PET-MAD, proposed its forms. r²SCAN relaxed the best in a periodic bicrystal, whose boundaries are about 14 Å apart, and this is the lowest that ended soundly, or the simplest that ties with it. It was then set between two perfect crystals at r²SCAN's lattice, which were held at the offset of that bicrystal's grains, and r²SCAN relaxed the 20 Å between them again, in a slab with about 7 Å or more of each.", "tests": "On 15 ordered grain boundaries in 11 conductors, 25 Å of each crystal in the slab changed the resistance by at most 0.5%. Relaxing a region about 10 Å thicker around each of those boundaries changed its resistance by at most 2%. As a second code, SIESTA with TBtrans repeated 200 of our smaller ordered boundaries in PBEsol, on the same structures and by the same formula. Of those, 95 had a guest, and 183 were drawn at random. It gave no result on 2 more. Our DFT code's whole resistance differed from SIESTA's by a median 1.3%, and by at most 20%.", "lab_check": "This method missed its lab check. As a share of what measured polycrystals show for each boundary crossed, which is itself uncertain by up to twofold, the median resistance of clean coincidence boundaries was about 90% in Al, 20% in Cu and 20% in Ni. Against less certain measurements it was about 50% in Au and 80% in Mo. Aluminium's coherent twin resisted 9 times as much as in its one measurement, in each of two programs. Earlier studies by this method missed too, as real boundaries in bulk metals resisted more than the calculated ones.", "results": {"r²SCAN": {"specific_resistance_fOhm_m2": 0.313, "conductance_per_fOhm_m2": 1.001, "perfect_crystal's_ballistic_conductance_per_fOhm_m2": 1.46, "percent_of_channels_reflected": 31.3, "program's_estimate_of_the_k_sum's_error_in_the_conductance_percent": 0.5}, "PBEsol": {"specific_resistance_fOhm_m2": 0.273, "conductance_per_fOhm_m2": 1.081, "perfect_crystal's_ballistic_conductance_per_fOhm_m2": 1.53, "percent_of_channels_reflected": 29.5, "program's_estimate_of_the_k_sum's_error_in_the_conductance_percent": 0.5}, "LAK": {"specific_resistance_fOhm_m2": 0.322, "conductance_per_fOhm_m2": 0.9792, "perfect_crystal's_ballistic_conductance_per_fOhm_m2": 1.43, "percent_of_channels_reflected": 31.6, "program's_estimate_of_the_k_sum's_error_in_the_conductance_percent": 0.6}}, "range_across_methods_as_percent_of_their_mean": 16.4, "resistivity_that_one_such_boundary_across_a_line_every_10_nm_would_add_uOhm_cm": {"r²SCAN": 3.13, "PBEsol": 2.73, "LAK": 3.22}, "copper_calculated_likewise": {"boundary": "Σ51 (117)[1-10] symmetric tilt boundary", "specific_resistance_fOhm_m2": {"r²SCAN": 0.123, "PBEsol": 0.124, "LAK": 0.127}, "this_boundary's_over_that": {"r²SCAN": 2.5, "PBEsol": 2.2, "LAK": 2.5}}, "the_boundary": {"about": "In r²SCAN, for the clean boundary in the periodic bicrystal. A bond joins atoms within 3.41 Å. An atom is disturbed if its neighbours lie, as a root mean square, over a tenth of the shortest bond from their places in either grain.", "lattice_constants_A": [3.995, 3.995, 3.995], "energy_J_m2": 0.605, "excess_volume_A3_per_A2": 0.32, "repeat's_area_A2": 28.5, "the_boundary's_plane_is": "a mirror", "disturbed_atoms_per_nm2": 31.6, "net_bonds_missing_per_nm2": 7.0, "shortest_distances_A": {"bicrystal": {"Al–Al": 2.68}, "bulk": {"Al–Al": 2.82}}}, "its_electrons": {"method": "r²SCAN", "percent_reflected_at_0.15_eV_below_the_Fermi_level_at_it_and_0.15_eV_above": [30, 31, 31]}, "structure": {"repeat_in_the_plane_A": [[2.8246, 0.0, 0.0], [1.4123, 10.086, 0.0]], "lower_crystal": {"fills_the_heights_below_A": 3.796, "vectors_A": [[-2.8246, 0.0, 0.0], [1.4123, -10.086, 0.0], [0.0, 2.7687, 0.5594]], "atoms_A": [["Al", 0.0, 0.0, 6.872]]}, "atoms_between_A": [["Al", 2.825, 6.337, 4.082], ["Al", 2.825, 9.098, 4.642], ["Al", 1.412, 1.777, 5.187], ["Al", 1.412, 4.55, 5.757], ["Al", 1.412, 7.316, 6.323], ["Al", 0.0, 0.0, 6.875], ["Al", 2.825, 2.77, 7.416], ["Al", 2.825, 5.538, 8.01], ["Al", 2.825, 8.308, 8.566], ["Al", 1.412, 1.009, 9.107], ["Al", 1.412, 3.707, 9.655], ["Al", 1.412, 6.518, 10.272], ["Al", 1.412, 9.378, 10.766], ["Al", 2.825, 1.905, 11.459], ["Al", 2.825, 4.612, 11.831], ["Al", 2.825, 7.79, 12.401], ["Al", 2.825, 0.033, 13.745], ["Al", 1.412, 2.79, 13.745], ["Al", 1.412, 5.839, 13.745], ["Al", 2.825, 7.79, 15.089], ["Al", 2.825, 4.612, 15.659], ["Al", 2.825, 1.905, 16.031], ["Al", 1.412, 9.378, 16.724], ["Al", 1.412, 6.518, 17.218], ["Al", 1.412, 3.707, 17.835], ["Al", 1.412, 1.009, 18.383], ["Al", 2.825, 8.308, 18.924], ["Al", 2.825, 5.538, 19.48], ["Al", 2.825, 2.77, 20.074], ["Al", 0.0, 0.0, 20.615], ["Al", 1.412, 7.316, 21.167], ["Al", 1.412, 4.55, 21.732], ["Al", 1.412, 1.777, 22.303], ["Al", 2.825, 9.098, 22.848], ["Al", 2.825, 6.337, 23.408]], "upper_crystal": {"fills_the_heights_above_A": 23.694, "vectors_A": [[2.8246, 0.0, 0.0], [-1.4123, 10.086, 0.0], [0.0, -2.7687, 0.5594]], "atoms_A": [["Al", 0.0, 0.0, 20.617]]}}, "run_times": ["r²SCAN relaxation between two leads, in our DFT code (61 atoms): 12 s on 32 vCPUs (AMD EPYC).", "r²SCAN transmission in our DFT code (89 atoms): 40 s on one H100.", "PBEsol transmission in our DFT code (89 atoms): 35 s on one H100.", "LAK transmission in our DFT code (89 atoms): 48 s on one H100."]}